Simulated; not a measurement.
{"formula": "YAgSe2", "space_group": "P3m1", "property": "relaxed structure and formation energy", "method": {"name": "r²SCAN+rVV10", "program": "dft"}, "notes": ["A learned potential took the relaxation's first steps, and DFT finished it. No distortion of lower symmetry was looked for, except any that an order of spins or orbitals brings, so the crystal may be unstable against one.", "The hull is built from a list of measured and predicted phases of these elements, in the same method. Most of those were relaxed by a learned potential and then loosely by DFT, which in a few left the potential's cell as it was.", "In our tests the cohesive energies of 22 transition metals missed by 0.4 eV per atom on average, and a compound carries its elements' errors in proportion.", "A label such as Se1 counts that element's sites, in the structure's order.", "The formation energy is relative to fcc Ag, hcp Y (ferromagnetic in r²SCAN+rVV10, unlike the real metal; the moments lower that metal by about 40 meV per Y atom) and trigonal Se.", "r²SCAN+rVV10 puts Cu's and Ag's filled d levels too high, so such a compound's gap is typically 0.6 to 1.1 eV too narrow, and can close."], "caution": "Some of these results are doubtful; see the notes after them.", "values": {"formation_energy_eV_per_atom": -1.397, "energy_above_hull_meV_per_atom": 33, "cohesive_energy_eV_per_atom": 4.63, "band_gap_eV": 2.06, "gap_is_direct": false, "least_direct_gap_eV": 2.17, "density_g_per_cm3": 5.67, "volume_Å3_per_atom": 25.97, "magnetic_order": "none", "dimensions_of_bonding": 3, "is_polar": true, "nearest_neighbours_Å": {"Ag–Se": 2.57, "Y–Se": 2.82}, "neighbours": {"Ag": "4 Se (1 at 2.57 and 3 at 2.70 Å) [AgSe₄ tetrahedron, angles 102 to 117°]", "Y": "6 Se (3 at 2.82 and 3 at 2.92 Å) [YSe₆ octahedron, angles 86 to 96°]", "Se1": "1 Ag at 2.57 Å and 3 Y at 2.82 Å", "Se2": "3 Ag at 2.70 Å and 3 Y at 2.92 Å"}, "shortest_distances_of_other_pairs_Å": {"Ag–Y": 3.73}, "lowest_mixture_of_other_formulas": [{"formula": "Y2Se3", "space_group": "Fddd", "share_of_atoms": 0.625, "formation_energy_eV_per_atom": -2.192, "structure_is_from": "the Materials Project"}, {"formula": "Ag2Se", "space_group": "P2_12_12_1", "share_of_atoms": 0.375, "formation_energy_eV_per_atom": -0.125, "structure_is_from": "the Materials Project"}], "energy_above_that_mixture_meV_per_atom": 19}, "measured": ["Measured on AgYSe2 (orthorhombic, AgErSe2 type, P212121): density 5.79 g/cm³ (X-ray density)."], "structure": {"cell": {"a": 4.176, "c": 6.877}, "sites": [["Ag", "1a", 0, 0, 0], ["Y", "1b", "1/3", "2/3", 0.4143], ["Se", "1a", 0, 0, 0.6263], ["Se", "1c", "2/3", "1/3", 0.1753]], "relaxed_in": "r²SCAN+rVV10", "before_relaxation": {"source": "a calculated one from the Open Quantum Materials Database", "space_group": "P3m1", "cell": {"a": 4.204, "c": 6.929}, "sites": [["Ag", "1a", 0, 0, 0], ["Y", "1b", "1/3", "2/3", 0.4142], ["Se", "1a", 0, 0, 0.6266], ["Se", "1c", "2/3", "1/3", 0.176]]}}, "notes_on_the_results": {"notes": ["Through its 4 Se, Ag shares edges with 3 Y, and corners with 6 Ag (Ag–Se–Ag 102°) and 6 Y. Through its 6 Se, Y shares edges with 3 Ag and 6 Y, and corners with 6 Ag.", "The crystal lies 33 meV per atom above another structure of this formula, one built by analogy with a form of YAgTe₂, in space group P-42_1m. That structure has a formation energy of −1.430 eV per atom and 24.2 Å³ per atom, and is listed with 8 atoms in its primitive cell. On its own mesh of k-points, that structure's gap is 1.3 eV in r²SCAN+rVV10.", "Another structure of this formula, one from the Materials Project in space group P2_12_12_1, lies 21 meV per atom below the crystal.", "The relaxed crystal is itself among the listed phases, one built by analogy.", "No moments survive from a start with parallel spins.", "The band gap is indirect, from Γ to L. The least direct gap lies at Γ."], "on_the_method": {"known_error": "On compounds with a large volume per atom in our tests, it missed measured formation enthalpies by 0.06 eV per atom and volumes by 1.7% on average. Its competing phases and elements may have used any of our builds. Put on one zero, their energies agreed within 0.13 meV per atom in nine of ten, but about one magnetic run in fifty ended in another state."}}, "run_times": {"relaxation_and_ground_state": ["The learned potential PET-MAD, first guess at the structure, which DFT may not use (4 atoms): 12 s on 4 vCPUs (Intel Xeon).", "r²SCAN+rVV10 single point, 2 runs (4 atoms): 5 s (144 k-points, spin-polarised) and 14 s (450 k-points) on 4 vCPUs.", "r²SCAN+rVV10 relaxation (4 atoms, 144 k-points, 5 steps): 7 s on 4 vCPUs (AMD EPYC).", "r²SCAN+rVV10 single point with band energies, 2 runs (4 atoms, 144 k-points): 8 s (bands at 11 k-points) and 14 s (bands at 82 k-points) on 4 vCPUs (Intel Xeon).", "Together these used 4.0 vCPU-minutes."]}}